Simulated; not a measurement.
{"formula": "CaLaCo4", "space_group": "R3m", "property": "magnetic ground state among collinear orders", "method": {"name": "r²SCAN", "program": "dft", "known_error": "On metals of V to Ni other than oxides and halides in our tests, it told rightly whether a magnet has a net moment or is an antiferromagnet in 82 of 96, made strong magnets' net moments 14% too large on average, and gave moments to 13 of 22 that have no magnetic order. Its competing phases and elements may have used any of our builds. Put on one zero, their energies agreed within 0.13 meV per atom in nine of ten, but about one magnetic run in fifty ended in another state."}, "notes": ["The moments are spins alone, and a site's is that within a sphere whose radius is about 0.4 of its atom's shortest bond.", "A label such as Co2 counts that element's sites, in the structure's order.", "Moments that are too large can reverse the polarisation's sign, as they do in iron.", "r²SCAN puts the magnetic metals Cr, Fe and Co too low in energy beside many of their compounds, so one that has been made can seem unstable, most of all where that element is among its competing phases.", "In our tests r²SCAN made most magnetic metals' net moments too large, a few by over half. A weak moment can be several times too large, and even a large one may not be real."], "caution": "Some of these results are doubtful; see the notes after them.", "values": {"magnetic_order": "ferromagnetic", "kind_of_order_is_decided_in_this_method": true, "net_moment_μB_per_formula_unit": 4.94, "magnetisation_T": 0.58, "site_moments_μB": {"Ca": -0.18, "La": -0.29, "Co2": 1.66, "Co1": 1.52}, "spin_polarisation_at_fermi_level_percent": -37, "list_of_orders": [{"order": "parallel spins", "energy_meV_per_magnetic_atom": 0}, {"order": "spins opposed in none of the Co–Co pairs at 2.56 Å and half at 2.60 Å", "energy_meV_per_magnetic_atom": 30}, {"order": "spins opposed in half of the Co–Co pairs at 2.56 Å and none at 2.60 Å", "energy_meV_per_magnetic_atom": 33}, {"order": "spins opposed in none of the Co–Co pairs at 2.56 Å and 2/3 at 2.60 Å", "energy_meV_per_magnetic_atom": 78}]}, "structure": {"cell": {"a": 4.994, "c": 13.754}, "sites": [["Ca", "3a", 0, 0, 0], ["La", "3a", 0, 0, 0.2386], ["Co", "3a", 0, 0, 0.619], ["Co", "9b", 0.1669, 0.8331, 0.4525]], "relaxed_in": "r²SCAN", "starting_structure": "a calculated one from the Alexandria database"}, "ground_state": {"method": "r²SCAN", "program": "dft", "energy_above_hull_meV_per_atom": 172}, "notes_on_the_results": {"notes": ["By their coarse meshes of k-points, the list's energies can be several meV off.", "The polarisation is averaged over about 0.1 eV, and is negative since it favours the minority spin.", "The crystal's relaxation began in space group F-43m with 6 atoms in the primitive cell, and didn't keep that symmetry.", "The opposed moments on La are too small to count in the order's name, and over 0.5 μB they would make it ferrimagnetic.", "This is the lowest state found from nine collinear starts. The list's distances and energies, per Co, are from rougher runs with fewer k-points, on the structure to which parallel spins first relaxed. With the two compared states relaxed and with the full k-points, the best other state lies 8.0 meV per Co higher. The list leaves out further states, from +102 up.", "Parallel spins gain 14.5 meV per Co by a distortion that changes the crystal's symmetry, to which an opposed order led, and the comparison allows for that."]}}